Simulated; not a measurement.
{"formula": "C8H12Cl2O4", "space_group": "P2_1/c", "property": "band gap", "method": {"name": "HSE06, without phonons or spin–orbit coupling, but for the values that name the coupling", "program": "dft", "known_error": "In our tests on crystals of molecules or rare-gas atoms, HSE06's gap was 2 to 4.6 eV narrower than our G₀W₀'s and 3.8 narrower than one measured band gap, though 0.3 above one edge of absorption."}, "notes": ["HSE06's band edges were sought on its k-mesh, at points where the ground state's bands lie at or near their edges, and where its own levels pointed to a narrower gap. So a place that symmetry doesn't fix is usually taken from those bands, and is only rough.", "Coordinates of k are in the reciprocal axes of the conventional cell."], "structure": {"cell": {"a": 7.834, "b": 9.579, "c": 6.912, "beta": 100.99}, "sites": [["C", "4e", 0.0165, 0.0751, 0.4723], ["C", "4e", 0.143, 0.1495, 0.6302], ["C", "4e", 0.3947, 0.5596, 0.7493], ["C", "4e", 0.4395, 0.1301, 0.7779], ["H", "4e", 0.0659, 0.0771, 0.3343], ["H", "4e", 0.105, 0.6343, 0.0539], ["H", "4e", 0.1023, 0.1455, 0.7727], ["H", "4e", 0.163, 0.2582, 0.5922], ["H", "4e", 0.3571, 0.6047, 0.8799], ["H", "4e", 0.413, 0.0524, 0.271], ["O", "4e", 0.3084, 0.0779, 0.648], ["O", "4e", 0.4269, 0.2225, 0.8936], ["Cl", "4e", 0.222, 0.5876, 0.5451]], "relaxed_in": "r²SCAN+rVV10", "starting_structure": "a measured one from the Crystallography Open Database"}, "values": {"band_gap_eV": 7.0, "gap_type": "indirect, but nearly direct", "valence_top_at": "Γ", "conduction_bottom_at": "near k = (0.06, 0, 0.34)", "least_direct_gap_eV": 7.02, "least_direct_gap_at": "near k = (0, 0.17, 0)", "band_gap_with_spin_orbit_eV": 7.0}, "ground_state": {"method": "r²SCAN+rVV10", "program": "dft", "energy_above_hull_meV_per_atom": 205, "band_gap_eV": 5.65, "magnetic_order": "none"}, "notes_on_the_results": {"notes": ["Spin–orbit coupling doesn't change the gap in r²SCAN on this structure, and so is taken not to change HSE06's.", "The remaining notes are on the crystal's structure and ground state.", "Its volume ends 9% smaller than in the measured structure from which it began. The calculation leaves out thermal and zero-point expansion."]}, "run_times": {"this_property": ["HSE06 single point with band energies (52 atoms, 12 k-points, bands at 11 k-points): 30 s on 16 vCPUs (AMD EPYC).", "r²SCAN single point, 2 runs (52 atoms): 6 s (20 k-points) and 12 s (80 k-points) on 16 vCPUs (AMD EPYC).", "r²SCAN single point with band energies, 2 runs (52 atoms, 20 k-points): 8 s (bands at 35 k-points) and 16 s (bands at 65 k-points) on 16 vCPUs (AMD EPYC).", "r²SCAN+SOC single point with band energies (52 atoms, 20 k-points, with a search for the band edges over many further k-points): 19 s on 16 vCPUs (AMD EPYC).", "Together these used 24 vCPU-minutes.", "Of these, the runs added for a study of the band edges with spin–orbit coupling (methods run: r²SCAN, r²SCAN+SOC) used 16 vCPU-minutes.", "A calculation may also rest on runs that weren't added for it."]}}